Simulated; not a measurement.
{"formula": "Hf2Ni3Au", "space_group": "P4mm", "property": "relaxed structure and formation energy", "method": {"name": "r²SCAN", "program": "our DFT code", "known_error": "On alloys and other crystals with few anions or none in our tests, it missed measured formation enthalpies by 0.05 eV per atom and volumes by 1.5% on average. Its competing phases and elements may have used any of our builds. Put on one zero, their energies agreed within 0.13 meV per atom in nine of ten, but about one magnetic run in fifty ended in another state."}, "notes": ["The values with spin–orbit coupling rest on a further run, with no atom moved. All the others leave it out. In our tests on six compounds, our DFT code and VASP differed by 0.01 eV per atom on average in the coupling's effect on the formation energy.", "The hull is built from a list of measured and predicted phases of these elements, in the same method. Most of those were relaxed by a learned potential and then loosely by DFT, which in a few left the potential's cell as it was.", "In our tests the cohesive energies of 22 transition metals missed by 0.4 eV per atom on average, and a compound carries its elements' errors in proportion.", "The states at the Fermi level are averaged over about 0.1 eV.", "A label such as Hf1 counts that element's sites, in the structure's order.", "The formation energy is relative to hcp Hf, ferromagnetic fcc Ni and fcc Au.", "Our list of phases has no other structure of this formula, so none was compared."], "caution": "Some of these results are doubtful; see the notes after them.", "values": {"formation_energy_eV_per_atom": -0.47, "energy_above_hull_meV_per_atom": 81, "cohesive_energy_eV_per_atom": 5.49, "band_gap_eV": 0.0, "states_at_fermi_level_per_eV_per_atom": 0.37, "unenhanced_sommerfeld_coefficient_mJ_per_K2_per_mol_of_atoms": 0.88, "density_g_per_cm3": 13.44, "volume_Å3_per_atom": 15.03, "magnetic_order": "none", "formation_energy_with_spin_orbit_eV_per_atom": -0.486, "band_gap_with_spin_orbit_eV": 0.0, "states_at_fermi_level_with_spin_orbit_per_eV_per_atom": 0.38, "dimensions_of_bonding": 3, "is_polar": true, "nearest_neighbours_Å": {"Hf–Ni": 2.58, "Ni–Ni": 2.63, "Ni–Au": 2.77}, "neighbours": {"Hf1": "6 Ni (1 at 2.58, 4 at 2.63 and 1 at 3.11 Å), 4 Au at 2.83 Å and 4 Hf at 3.29 Å", "Hf2": "9 Ni (1 at 2.65, 4 at 2.67 and 4 at 2.68 Å), 1 Au at 2.83 Å and 4 Hf at 3.29 Å", "Ni1": "1 Ni at 2.63 Å, 5 Hf (4 at 2.68 and 1 at 3.11 Å) and 4 Au at 2.77 Å", "Ni2": "5 Hf (1 at 2.58 and 4 at 2.67 Å) and 5 Ni (1 at 2.63 and 4 at 2.69 Å)", "Ni3": "5 Hf (4 at 2.63 and 1 at 2.65 Å), 4 Ni at 2.69 Å and 1 Au at 2.84 Å", "Au": "5 Ni (4 at 2.77 and 1 at 2.84 Å), 5 Hf at 2.83 Å and 4 Au at 3.29 Å"}, "lowest_mixture_of_other_formulas": [{"formula": "Hf2Ni2Au", "space_group": "P4/mbm", "share_of_atoms": 0.476, "formation_energy_eV_per_atom": -0.581, "structure_is_from": "OQMD"}, {"formula": "HfNi3", "space_group": "P6_3/mmc", "share_of_atoms": 0.381, "formation_energy_eV_per_atom": -0.501}, {"formula": "Hf2NiAu3", "space_group": "P4mm", "share_of_atoms": 0.143, "formation_energy_eV_per_atom": -0.586, "structure_is_from": "OQMD"}], "energy_above_that_mixture_meV_per_atom": 81}, "structure": {"cell": {"a": 3.292, "c": 8.32}, "sites": [["Hf", "1a", 0, 0, 0], ["Hf", "1b", 0.5, 0.5, 0.5331], ["Ni", "1a", 0, 0, 0.3732], ["Ni", "1a", 0, 0, 0.6896], ["Ni", "1b", 0.5, 0.5, 0.8518], ["Au", "1b", 0.5, 0.5, 0.1935]], "relaxed_in": "r²SCAN", "before_relaxation": {"source": "a guess, made by putting other elements into a known structure and scaling its cell", "space_group": "P4mm", "cell": {"a": 3.316, "c": 8.282}, "sites": [["Hf", "1a", 0, 0, 0], ["Hf", "1b", 0.5, 0.5, 0.4997], ["Ni", "1a", 0, 0, 0.3242], ["Ni", "1a", 0, 0, 0.6599], ["Ni", "1b", 0.5, 0.5, 0.8494], ["Au", "1b", 0.5, 0.5, 0.1681]]}}, "notes_on_the_results": {"notes": ["DFT reaches this structure both by itself and after a learned potential has taken the relaxation's first steps. No distortion of lower symmetry was looked for, except any that an order of spins or orbitals brings, so the crystal may be unstable against one.", "The crystal's relaxation moved far from the starting structure.", "No lower state came from starting with parallel or opposed spins."]}, "run_times": {"relaxation_and_ground_state": ["The learned potential PET-OMat, first guess at the structure, which DFT may not use (6 atoms): 7 s on 4 vCPUs (AMD EPYC).", "Our DFT code, r²SCAN single point, 13 runs: from 7 s (6 atoms, 384 k-points, light settings) to 47 s (12 atoms, 192 k-points, spin-polarised, light settings) on 4 vCPUs (AMD EPYC), summing to 4.5 min.", "Our DFT code, r²SCAN relaxation, 2 runs (6 atoms): 12 s (192 k-points, 6 steps) and 19 s (384 k-points, 4 steps) on 4 vCPUs (AMD EPYC).", "Our DFT code, r²SCAN single point with band energies (6 atoms, 486 k-points, bands at 234 k-points): 20 s on 4 vCPUs (AMD EPYC).", "Our DFT code, r²SCAN single point with density of states (6 atoms, 200 k-points, 1,600-point k-mesh for the density of states): 13 s on 4 vCPUs (AMD EPYC).", "Our DFT code, r²SCAN+SOC single point with density of states (6 atoms, 200 k-points, 1,600-point k-mesh for the density of states): 22 s on 16 vCPUs (AMD EPYC).", "Together these used 29 vCPU-minutes."]}}